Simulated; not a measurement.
{"material": "amorphous Al₀.₆In₀.₄O₁.₂₉N₀.₁₄ on 4H-SiC", "family": "amorphous insulators on GaN and silicon carbide", "design": {"channel": "4H-SiC", "host": "Al", "guest": "In", "share": 0.4, "nitrogen": 0.1}, "what": "one cell of amorphous Al₀.₆In₀.₄O₁.₂₉N₀.₁₄", "formula": "Al30In20N6O66", "method": "Quenched from the melt with the learned potential PET-MAD, which also gave the vibrations, and relaxed with its cell in r²SCAN (our DFT code). The gap with vibrations is from one snapshot, so its difference from the gap at rest is noisy. A gap is at Γ. It passes over one filled level for every 20 anions, and up to as many empty ones that are spread over fewer than ten atoms. The optical permittivity is from r²SCAN in VASP.", "check_against_measurements": {"summary": "Barriers for holes were compared with 18 photoemission values from three groups, mostly of simple oxides on GaN. A change of insulator within one group's values was 0.63 eV off, against 1.03 eV for predicting no change, but among the metal oxides alone it was hardly better than predicting no change. Barriers for electrons failed the same check (1.6 eV off, no better than no change), and oxynitrides, the interface's own dipole and the other properties are unchecked.", "properties": {"barrier for holes": {"bar": "missed, with an error in a change of 0.63 eV, where 0.5 was allowed and predicting no change gives 1.03", "least_change_taken_as_resolved": "0.65 eV"}}, "failed": {"barrier for electrons": "an error in a change of 1.63 eV, against a bar of 0.50 and 1.60 for predicting no change"}}, "known_limit": "Against 12 measured cases on GaN and SiC, ten of this method's conduction edges were within about 0.8 eV, as often high as low. MgO's was about 3 eV too low, and that of an oxide of Al and Ti 1.5 eV too high. So a change in the barrier for electrons between insulators was no better than predicting none.", "caveats": ["By our own rule, a cell is partly crystallised if its cations' strongest Bragg peak is over half a perfect crystal's. Glassy ones have 0.15 to 0.4 of it, and some lie between.", "The hybrid's gaps of these glasses can miss those of real films by about 2 eV either way. Silica's is 9.9 eV against a measured 8.9 (Afanas'ev and Stesmans, 2000), and MgO's barriers on GaN are 2.3 eV for holes and 0.1 for electrons, against a measured 1.2 and 2.8 (Supardan and colleagues, 2019)."], "quench_ps": 13.8, "partly_crystallised": false, "density_g_cm3": 4.653, "optical_permittivity_zz": 3.494, "gap_ev": {"r2scan": 2.388, "hse06": 3.394, "dielectric_dependent_pbe0": 4.465, "dielectric_dependent_pbe0_with_vibrations": 4.186}, "cations": {"Al": {"anions_around": 4.433, "median_bond_angstrom": 1.826}, "In": {"anions_around": 5.15, "median_bond_angstrom": 2.162}}, "largest_force_left_ev_angstrom": 0.068, "structure_from_learned_potential": {"lattice_angstrom": [[11.489, 0.0, 0.0], [0.0, 11.489, 0.0], [0.0, 0.0, 11.489]], "sites_fractional": [["In", 0.1553, 0.2989, 0.7086], ["O", 0.818, 0.7455, 0.2918], ["N", 0.4073, 0.5687, 0.308], ["O", 0.2332, 0.7822, 0.9395], ["Al", 0.7864, 0.4661, 0.0467], ["O", 0.2586, 0.0445, 0.8957], ["O", 0.4138, 0.3881, 0.037], ["Al", 0.3341, 0.4057, 0.8997], ["Al", 0.5732, 0.675, 0.6004], ["In", 0.0834, 0.6528, 0.4684], ["O", 0.4357, 0.0659, 0.5022], ["O", 0.1138, 0.2902, 0.5259], ["O", 0.0429, 0.7628, 0.3066], ["Al", 0.6824, 0.9105, 0.9274], ["O", 0.2868, 0.4388, 0.7059], ["Al", 0.9486, 0.2956, 0.9089], ["O", 0.0669, 0.0296, 0.6054], ["In", 0.5035, 0.5367, 0.14], ["O", 0.6011, 0.2077, 0.9335], ["Al", 0.1658, 0.0226, 0.7351], ["O", 0.0755, 0.5645, 0.7734], ["O", 0.705, 0.993, 0.3481], ["O", 0.4923, 0.0514, 0.2733], ["Al", 0.3758, 0.2992, 0.1699], ["O", 0.0723, 0.8907, 0.7793], ["N", 0.4925, 0.7688, 0.4967], ["Al", 0.2227, 0.9232, 0.9841], ["O", 0.9908, 0.3495, 0.769], ["O", 0.4738, 0.3928, 0.8302], ["O", 0.8729, 0.4332, 0.9249], ["Al", 0.9132, 0.8594, 0.322], ["Al", 0.0483, 0.665, 0.1766], ["O", 0.5623, 0.5254, 0.5654], ["O", 0.7047, 0.9921, 0.0579], ["Al", 0.2837, 0.6668, 0.0205], ["In", 0.0596, 0.3586, 0.1822], ["O", 0.0201, 0.2138, 0.3016], ["O", 0.8653, 0.8837, 0.9445], ["Al", 0.4549, 0.8442, 0.1182], ["O", 0.6374, 0.4485, 0.0209], ["In", 0.4393, 0.0813, 0.9334], ["In", 0.4698, 0.3899, 0.6514], ["O", 0.1814, 0.5194, 0.4064], ["O", 0.8593, 0.9314, 0.6819], ["In", 0.5322, 0.4673, 0.3933], ["O", 0.0691, 0.1284, 0.8318], ["In", 0.2386, 0.3354, 0.4052], ["O", 0.4691, 0.1061, 0.7535], ["Al", 0.0564, 0.7314, 0.7505], ["O", 0.4728, 0.6823, 0.7199], ["Al", 0.8562, 0.6461, 0.5875], ["Al", 0.9776, 0.9046, 0.5882], ["O", 0.8139, 0.6112, 0.0703], ["O", 0.6193, 0.2008, 0.4111], ["O", 0.2432, 0.2875, 0.8841], ["N", 0.2081, 0.6592, 0.1654], ["Al", 0.725, 0.1352, 0.001], ["Al", 0.853, 0.7173, 0.9602], ["O", 0.4199, 0.1651, 0.093], ["O", 0.6399, 0.3012, 0.6602], ["O", 0.7216, 0.7311, 0.5994], ["O", 0.8348, 0.1935, 0.5125], ["O", 0.0543, 0.2822, 0.0178], ["O", 0.9083, 0.6698, 0.8277], ["Al", 0.2258, 0.5664, 0.7665], ["In", 0.6406, 0.1376, 0.7279], ["O", 0.3279, 0.9381, 0.1021], ["N", 0.4449, 0.6914, 0.0474], ["O", 0.6966, 0.1651, 0.1563], ["In", 0.9227, 0.0184, 0.8314], ["In", 0.2184, 0.8274, 0.2704], ["O", 0.9038, 0.5754, 0.4588], ["Al", 0.6438, 0.0216, 0.2024], ["Al", 0.9344, 0.5057, 0.7948], ["Al", 0.466, 0.1757, 0.3973], ["O", 0.8231, 0.3919, 0.1771], ["O", 0.9997, 0.5287, 0.2207], ["O", 0.2563, 0.7459, 0.4423], ["O", 0.982, 0.7438, 0.0641], ["In", 0.6906, 0.2996, 0.2635], ["O", 0.9357, 0.9479, 0.4436], ["O", 0.6928, 0.7581, 0.9749], ["Al", 0.5483, 0.3478, 0.9557], ["In", 0.5199, 0.7383, 0.8826], ["O", 0.2085, 0.15, 0.1095], ["Al", 0.7211, 0.0951, 0.4634], ["In", 0.0714, 0.0752, 0.2004], ["O", 0.6676, 0.0104, 0.584], ["O", 0.3438, 0.2026, 0.3032], ["O", 0.085, 0.9709, 0.0356], ["In", 0.0104, 0.1468, 0.4774], ["O", 0.5124, 0.9136, 0.9682], ["N", 0.2412, 0.388, 0.219], ["O", 0.5899, 0.8681, 0.1953], ["O", 0.8375, 0.5108, 0.6688], ["O", 0.729, 0.0438, 0.8486], ["O", 0.5146, 0.3584, 0.2375], ["O", 0.2487, 0.1517, 0.6741], ["O", 0.4191, 0.3239, 0.4829], ["Al", 0.2538, 0.5396, 0.2689], ["Al", 0.3985, 0.7072, 0.3804], ["Al", 0.3719, 0.0718, 0.6404], ["In", 0.6972, 0.7306, 0.1611], ["O", 0.6365, 0.8527, 0.7839], ["O", 0.2972, 0.9434, 0.6765], ["O", 0.2786, 0.5495, 0.9128], ["O", 0.4013, 0.8168, 0.2736], ["N", 0.9891, 0.742, 0.5996], ["O", 0.9301, 0.9535, 0.2003], ["O", 0.6472, 0.5792, 0.2501], ["Al", 0.9606, 0.893, 0.0635], ["Al", 0.3311, 0.0748, 0.1964], ["O", 0.2128, 0.0033, 0.291], ["O", 0.7183, 0.42, 0.4025], ["Al", 0.7185, 0.8812, 0.6611], ["In", 0.8283, 0.5465, 0.2991], ["Al", 0.1665, 0.1757, 0.9594], ["In", 0.7786, 0.3693, 0.5658], ["In", 0.3417, 0.7866, 0.6144], ["In", 0.5289, 0.9212, 0.3987], ["O", 0.2135, 0.7003, 0.6988], ["O", 0.8595, 0.1804, 0.9455]]}, "structure_after_r2scan": {"lattice_angstrom": [[11.69, 0.075, 0.144], [0.075, 11.455, -0.095], [0.144, -0.095, 11.319]], "sites_fractional": [["In", 0.1588, 0.3024, 0.7076], ["O", 0.8162, 0.7423, 0.2912], ["N", 0.4075, 0.5714, 0.3074], ["O", 0.2485, 0.7847, 0.936], ["Al", 0.7818, 0.4689, 0.0425], ["O", 0.2581, 0.0471, 0.8988], ["O", 0.4192, 0.3902, 0.0401], ["Al", 0.3353, 0.4046, 0.9062], ["Al", 0.5732, 0.6781, 0.5989], ["In", 0.0811, 0.6518, 0.465], ["O", 0.4389, 0.0672, 0.5036], ["O", 0.1174, 0.289, 0.5245], ["O", 0.0399, 0.7622, 0.3039], ["Al", 0.6738, 0.911, 0.9256], ["O", 0.2878, 0.4384, 0.6999], ["Al", 0.9472, 0.2932, 0.9067], ["O", 0.0649, 0.0287, 0.6062], ["In", 0.5049, 0.5418, 0.1387], ["O", 0.6013, 0.2098, 0.9382], ["Al", 0.1628, 0.0219, 0.7341], ["O", 0.0762, 0.5597, 0.7782], ["O", 0.7176, 0.9883, 0.3467], ["O", 0.5107, 0.0592, 0.2783], ["Al", 0.3853, 0.3012, 0.1749], ["O", 0.0705, 0.8883, 0.779], ["N", 0.4921, 0.7696, 0.4948], ["Al", 0.227, 0.9243, 0.9852], ["O", 0.9926, 0.3453, 0.7651], ["O", 0.4702, 0.391, 0.8293], ["O", 0.8691, 0.4305, 0.9198], ["Al", 0.9069, 0.8577, 0.3221], ["Al", 0.0518, 0.6598, 0.1739], ["O", 0.5623, 0.5271, 0.5665], ["O", 0.7009, 0.9902, 0.0569], ["Al", 0.2888, 0.6692, 0.0207], ["In", 0.0749, 0.3541, 0.1835], ["O", 0.0116, 0.2169, 0.3022], ["O", 0.8704, 0.8799, 0.9465], ["Al", 0.4538, 0.8509, 0.1229], ["O", 0.6359, 0.4578, 0.0118], ["In", 0.4356, 0.0831, 0.9345], ["In", 0.4712, 0.3903, 0.649], ["O", 0.1834, 0.5189, 0.4076], ["O", 0.8579, 0.9296, 0.6832], ["In", 0.5364, 0.475, 0.3908], ["O", 0.0693, 0.1249, 0.8359], ["In", 0.2466, 0.3367, 0.4097], ["O", 0.4676, 0.1068, 0.7542], ["Al", 0.0538, 0.7283, 0.7478], ["O", 0.4702, 0.6847, 0.7198], ["Al", 0.8563, 0.6442, 0.5872], ["Al", 0.9771, 0.9037, 0.5876], ["O", 0.8116, 0.6138, 0.0682], ["O", 0.6257, 0.2005, 0.4182], ["O", 0.2431, 0.2903, 0.8879], ["N", 0.2103, 0.66, 0.1666], ["Al", 0.7245, 0.1332, 0.9993], ["Al", 0.8513, 0.7173, 0.9563], ["O", 0.4064, 0.165, 0.095], ["O", 0.6399, 0.3032, 0.6675], ["O", 0.7215, 0.7297, 0.5969], ["O", 0.8372, 0.1914, 0.5155], ["O", 0.0495, 0.285, 0.016], ["O", 0.9059, 0.6669, 0.8207], ["Al", 0.2243, 0.5641, 0.7676], ["In", 0.638, 0.1372, 0.7285], ["O", 0.3252, 0.9439, 0.1058], ["N", 0.4458, 0.695, 0.0495], ["O", 0.7085, 0.1635, 0.158], ["In", 0.9222, 0.0159, 0.833], ["In", 0.2135, 0.8309, 0.2741], ["O", 0.906, 0.5758, 0.454], ["Al", 0.6514, 0.022, 0.2058], ["Al", 0.9353, 0.5019, 0.7912], ["Al", 0.4736, 0.1752, 0.3951], ["O", 0.8137, 0.3972, 0.1732], ["O", 0.003, 0.5232, 0.2146], ["O", 0.2545, 0.748, 0.4428], ["O", 0.987, 0.7325, 0.0573], ["In", 0.6951, 0.2983, 0.2678], ["O", 0.9363, 0.9473, 0.4434], ["O", 0.6923, 0.7595, 0.9706], ["Al", 0.5506, 0.3525, 0.9515], ["In", 0.5187, 0.7399, 0.883], ["O", 0.1915, 0.1529, 0.1126], ["Al", 0.7276, 0.0931, 0.463], ["In", 0.0553, 0.0722, 0.2007], ["O", 0.6701, 0.009, 0.5834], ["O", 0.3451, 0.1987, 0.3072], ["O", 0.0896, 0.9597, 0.0414], ["In", 0.0131, 0.1487, 0.4791], ["O", 0.5104, 0.9168, 0.9712], ["N", 0.2497, 0.3873, 0.2202], ["O", 0.5876, 0.8682, 0.2004], ["O", 0.8404, 0.5074, 0.6661], ["O", 0.7245, 0.042, 0.8491], ["O", 0.5196, 0.3536, 0.2409], ["O", 0.2465, 0.1503, 0.6745], ["O", 0.4239, 0.3251, 0.4811], ["Al", 0.2578, 0.5407, 0.2695], ["Al", 0.3966, 0.7135, 0.3785], ["Al", 0.3707, 0.0712, 0.6424], ["In", 0.6958, 0.7323, 0.1622], ["O", 0.6312, 0.8533, 0.7802], ["O", 0.2958, 0.9435, 0.6776], ["O", 0.2796, 0.5489, 0.9141], ["O", 0.3956, 0.8263, 0.2757], ["N", 0.9872, 0.7407, 0.5985], ["O", 0.9243, 0.9469, 0.1965], ["O", 0.6442, 0.5808, 0.2509], ["Al", 0.9672, 0.8819, 0.0609], ["Al", 0.3081, 0.0833, 0.1953], ["O", 0.1973, 0.0085, 0.2937], ["O", 0.7202, 0.4227, 0.4046], ["Al", 0.72, 0.8809, 0.6596], ["In", 0.8298, 0.5455, 0.2955], ["Al", 0.1635, 0.1783, 0.9584], ["In", 0.7758, 0.3663, 0.5668], ["In", 0.3394, 0.7833, 0.6175], ["In", 0.5326, 0.9232, 0.4003], ["O", 0.2094, 0.6964, 0.6972], ["O", 0.8591, 0.1764, 0.9403]]}, "run_times": ["r²SCAN and HSE06 on the channel's crystal in our DFT code (8 atoms): 8 s on 16 vCPUs (Intel Xeon).", "melt, quench and vibrations of the glass with PET-MAD, 6 runs (122 atoms): 2,618 to 3,286 s each on 4 vCPUs (AMD EPYC).", "r²SCAN relaxation of the glass in our DFT code, 6 runs (122 atoms): 115 to 211 s each on 16 vCPUs (AMD EPYC, Intel Xeon).", "levels of the glass in our DFT code, once with HSE06 and twice with dielectric-dependent PBE0, 6 runs (122 atoms): 217 to 727 s each on 16 vCPUs (AMD EPYC, Intel Xeon).", "melt and quench of the insulator on the channel with PET-MAD, 10 runs (296 atoms): 1,375 to 2,156 s each on 16 vCPUs (AMD EPYC).", "r²SCAN relaxation of the stack in our DFT code, 10 runs (392 atoms): 170 to 705 s each on 16 vCPUs (AMD EPYC, Intel Xeon)."]}